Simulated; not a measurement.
{"formula": "FeAl6Si2", "space_group": "P-62m", "property": "Bader charges", "method": {"name": "r²SCAN, with Bader's analysis of the density", "program": "our DFT code", "known_error": "In our tests on over 100 crystals, our DFT code's and VASP's mean charges of an element differed by 0.01 e in the median, and by about 0.3 e at most, in perchlorates, where our DFT code's match a calculation with all the electrons."}, "notes": ["Sites are numbered by element in the order of the structure's list, and are given only where an element's atoms differ by 0.05 e or more.", "A Bader charge is not an oxidation state: in a salt it's usually smaller, and in an alloy it also counts how the atoms share the space.", "Our own script averages the atoms' charges, and gives any maximum of the density on a bond between two like atoms of a non-metal or metalloid to those atoms.", "Electrons between the atoms, as in an electride, count as an atom's unless the density has a maximum there.", "The remaining notes are on the crystal's structure and ground state.", "r²SCAN puts the magnetic metals Cr, Fe and Co too low in energy beside many of their compounds, so one that has been made can seem unstable, most of all where that element is among its competing phases.", "r²SCAN can give a metal moments that are too large, or that the real one lacks, and can choose the wrong order."], "structure": {"cell": {"a": 6.655, "c": 3.558}, "sites": [["Fe", "1a", 0, 0, 0], ["Al", "3f", 0.3741, 0, 0], ["Al", "3g", 0.7475, 0, 0.5], ["Si", "2d", "1/3", "2/3", 0.5]], "relaxed_in": "r²SCAN", "starting_structure": "a calculated one from the Alexandria database"}, "values": {"mean_charges_e": {"Fe": -4.13, "Al": 1.54, "Si": -2.54}, "charges_of_unlike_sites_e": {"Al1": 1.37, "Al2": 1.7}, "mean_basin_volumes_Å3": {"Fe": 29.0, "Al": 8.6, "Si": 28.0}}, "ground_state": {"method": "r²SCAN", "program": "our DFT code", "energy_above_hull_meV_per_atom": 94, "magnetic_order": "antiferromagnetic"}, "run_times": {"this_property": ["Our DFT code, r²SCAN single point with Bader charges (18 atoms, 448 k-points, spin-polarised): 49 s on 16 vCPUs (AMD EPYC)."]}}